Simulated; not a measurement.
{"formula": "TiV3O9", "space_group": "Cc", "property": "Bader charges", "method": {"name": "r²SCAN+U (U = 1.4 eV on Ti and 1 eV on V), with Bader's analysis of the density", "program": "our DFT code", "known_error": "In our tests on over 100 crystals, our DFT code's and VASP's mean charges of an element differed by 0.01 e in the median, and by about 0.3 e at most, in perchlorates, where our DFT code's match a calculation with all the electrons."}, "notes": ["Sites are numbered by element in the order of the structure's list, and are given only where an element's atoms differ by 0.05 e or more.", "A Bader charge is not an oxidation state: in a salt it's usually smaller, and in an alloy it also counts how the atoms share the space.", "Our own script averages the atoms' charges, and gives any maximum of the density on a bond between two like atoms of a non-metal or metalloid to those atoms.", "The remaining notes are on the crystal's structure and ground state.", "r²SCAN+U can choose the wrong magnetic order, or give one to a crystal that really has none.", "A U can give moments to a compound with one d electron that really has none, as it does the metal SrVO₃, and VO₂, whose ions really pair."], "caution": "The crystal's structure or ground state is in some doubt; see the notes after the results.", "structure": {"cell": {"a": 14.106, "b": 6.979, "c": 10.124, "beta": 126.38}, "sites": [["Ti", "4a", 0, 0.2448, 0], ["V", "4a", 0.122, 0.4045, 0.813], ["V", "4a", 0.2529, 0.0284, 0.7527], ["V", "4a", 0.3684, 0.3984, 0.6767], ["O", "4a", 0.016, 0.355, 0.8392], ["O", "4a", 0.0832, 0.4531, 0.1502], ["O", "4a", 0.1428, 0.1008, 0.0914], ["O", "4a", 0.1919, 0.1824, 0.8141], ["O", "4a", 0.2449, 0.4921, 0.5018], ["O", "4a", 0.3278, 0.1636, 0.6968], ["O", "4a", 0.3495, 0.1224, 0.4046], ["O", "4a", 0.4087, 0.4691, 0.3404], ["O", "4a", 0.4776, 0.381, 0.6549]], "relaxed_in": "r²SCAN+U (U = 1.4 eV on Ti and 1 eV on V)", "starting_structure": "a calculated one from the Alexandria database"}, "values": {"mean_charges_e": {"Ti": 2.46, "V": 2.28, "O": -1.03}, "charges_of_unlike_sites_e": {"V1": 2.22, "V2": 2.33, "V3": 2.31, "O1": -1.04, "O2": -1.06, "O3": -1.03, "O4": -1.04, "O5": -1.04, "O6": -1.04, "O7": -1.02, "O8": -1.01, "O9": -1.02}, "mean_basin_volumes_Å3": {"Ti": 6.8, "V": 8.1, "O": 17.5}}, "ground_state": {"method": "r²SCAN+U", "program": "our DFT code", "energy_above_hull_meV_per_atom": 45, "magnetic_order": "ferromagnetic", "kind_of_order_is_decided_in_this_method": false}, "notes_on_the_results": {"notes": ["The basins leave out 6% of the cell, where the density is under 0.001 electrons per bohr³.", "The remaining notes are on the crystal's structure and ground state.", "The magnetic order is undecided, since the lowest states are too close to rank with confidence."]}, "run_times": {"this_property": ["Our DFT code, r²SCAN+U single point with Bader charges (26 atoms, 108 k-points, spin-polarised): 85 s on 16 vCPUs (AMD EPYC)."]}}